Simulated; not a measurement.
{"formula": "CH3CsN2O", "space_group": "P2_12_12_1", "property": "band gap", "method": {"name": "HSE06, without phonons or spin–orbit coupling, but for the values that name the coupling", "program": "dft"}, "structure": {"cell": {"a": 6.37, "b": 7.179, "c": 8.81}, "sites": [["Cs", "4a", 0.1526, 0.0761, 0.1279], ["C", "4a", 0.1911, 0.5842, 0.0489], ["O", "4a", 0.0406, 0.4682, 0.0627], ["N", "4a", 0.1762, 0.393, 0.6719], ["N", "4a", 0.2179, 0.6859, 0.9238], ["H", "4a", 0.0402, 0.3198, 0.6544], ["H", "4a", 0.1555, 0.229, 0.439], ["H", "4a", 0.181, 0.4929, 0.7549]], "relaxed_in": "r²SCAN+rVV10", "starting_structure": "a calculated one from the Materials Project"}, "values": {"band_gap_eV": 5.82, "gap_type": "direct", "valence_top_at": "Γ", "conduction_bottom_at": "Γ", "least_direct_gap_eV": 5.82, "band_gap_with_spin_orbit_eV": 5.82}, "ground_state": {"method": "r²SCAN+rVV10", "program": "dft", "energy_above_hull_meV_per_atom": 4, "band_gap_eV": 4.85, "magnetic_order": "none"}, "notes_on_the_results": {"notes": ["Spin–orbit coupling doesn't change the gap in r²SCAN on this structure, and so is taken not to change HSE06's."], "on_the_method": {"known_error": "In our tests on crystals other than halides to which it gave 4 to 6 eV, HSE06 missed 14 measured band gaps by 0.4 eV on average, nearly always too narrow, and 28 edges of absorption by as much, either way."}}, "run_times": {"this_property": ["HSE06 single point with band energies (32 atoms, 3×3×3 k-mesh, bands at 7 k-points): 35 s on 16 vCPUs (AMD EPYC).", "r²SCAN single point (32 atoms, 24 k-points): 16 s on 4 vCPUs (AMD EPYC).", "r²SCAN single point (32 atoms, 96 k-points): 13 s on 16 vCPUs (AMD EPYC).", "r²SCAN single point with band energies (32 atoms, 24 k-points, bands at 52 k-points): 16 s on 16 vCPUs (AMD EPYC).", "r²SCAN single point with band energies (32 atoms, 24 k-points, bands at 4 k-points): 18 s on 4 vCPUs (AMD EPYC).", "r²SCAN+SOC single point with band energies (32 atoms, 24 k-points, with a search for the band edges over many further k-points): 93 s on 16 vCPUs (AMD EPYC).", "Together these used 44 vCPU-minutes.", "Of these, the runs added for a study of the band edges with spin–orbit coupling (methods run: r²SCAN, r²SCAN+SOC) used 35 vCPU-minutes.", "A calculation may also rest on runs that weren't added for it."]}}